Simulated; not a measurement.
{"formula": "MoO(PO4)", "space_group": "P-1", "property": "Bader charges", "method": {"name": "r²SCAN+U (U = 2.7 eV on Mo), with Bader's analysis of the density", "program": "our DFT code", "known_error": "In our tests on over 100 crystals, our DFT code's and VASP's mean charges of an element differed by 0.01 e in the median, and by about 0.3 e at most, in perchlorates, where our DFT code's match a calculation with all the electrons."}, "notes": ["Sites are numbered by element in the order of the structure's list, and are given only where an element's atoms differ by 0.05 e or more.", "A Bader charge is not an oxidation state: in a salt it's usually smaller, and in an alloy it also counts how the atoms share the space.", "Our own script averages the atoms' charges, and gives any maximum of the density on a bond between two like atoms of a non-metal or metalloid to those atoms.", "The remaining notes are on the crystal's structure and ground state.", "The gap in r²SCAN+U may be too narrow, but a U on Mo or W can also open a gap in a crystal that is really a metal.", "r²SCAN+U can choose the wrong magnetic order, or give one to a crystal that really has none.", "A U can give moments to a compound with one d electron that really has none, as it does the metal SrVO₃, and VO₂, whose ions really pair."], "caution": "The crystal's structure or ground state is in some doubt; see the notes after the results.", "structure": {"cell": {"a": 7.179, "b": 7.441, "c": 7.561, "alpha": 88.85, "beta": 90.47, "gamma": 62.53}, "sites": [["Mo", "2i", 0.2013, 0.0388, 0.2692], ["Mo", "2i", 0.2963, 0.4541, 0.7717], ["P", "2i", 0.0291, 0.7379, 0.1051], ["P", "2i", 0.4768, 0.2578, 0.3945], ["O", "2i", 0.0206, 0.7573, 0.6706], ["O", "2i", 0.0536, 0.3987, 0.8104], ["O", "2i", 0.1008, 0.8293, 0.2552], ["O", "2i", 0.1443, 0.094, 0.009], ["O", "2i", 0.2204, 0.6138, 0.9911], ["O", "2i", 0.2968, 0.3787, 0.5201], ["O", "2i", 0.3379, 0.9088, 0.5007], ["O", "2i", 0.394, 0.1641, 0.2546], ["O", "2i", 0.4532, 0.6039, 0.7036], ["O", "2i", 0.4992, 0.2291, 0.8351]], "relaxed_in": "r²SCAN+U (U = 2.7 eV on Mo)", "starting_structure": "a calculated one from the Materials Project"}, "values": {"mean_charges_e": {"Mo": 2.73, "P": 3.91, "O": -1.33}, "charges_of_unlike_sites_e": {"O1": -0.88, "O2": -1.45, "O3": -1.43, "O4": -1.44, "O5": -1.43, "O6": -1.43, "O7": -1.45, "O8": -1.42, "O9": -1.45, "O10": -0.88}, "mean_basin_volumes_Å3": {"Mo": 9.8, "P": 2.7, "O": 15.4}}, "ground_state": {"method": "r²SCAN+U", "program": "our DFT code", "energy_above_hull_meV_per_atom": 12, "magnetic_order": "antiferromagnetic"}, "notes_on_the_results": {"notes": ["The remaining notes are on the crystal's structure and ground state.", "Started from a learned potential's guess instead, DFT relaxes the crystal into another form, with space group P2_1/c and 12.40 Å³ per atom, which is 7 meV per atom lower.", "The crystal lies 12 meV per atom above another structure of this formula, one from the Materials Project in space group P4/n."]}, "run_times": {"this_property": ["Our DFT code, r²SCAN+U single point with Bader charges (28 atoms, 120 k-points, spin-polarised): 2.6 min on 16 vCPUs (Intel Xeon)."]}}